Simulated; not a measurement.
{"formula": "BaAg2O4", "space_group": "I4_1/a", "property": "relaxed structure and formation energy", "method": {"name": "r²SCAN", "program": "dft", "known_error": "On oxides and halides in our tests, it missed measured formation enthalpies by 0.07 eV per atom and volumes by 1% on average. Its competing phases and elements may have used one too. Put on one zero, their energies agreed within 0.13 meV per atom in nine of ten, but about one magnetic run in fifty ended in another state."}, "notes": ["A learned potential took the relaxation's first steps, and DFT finished it. No distortion of lower symmetry was looked for, except any that an order of spins or orbitals brings, so the crystal may be unstable against one.", "The hull is built from a list of measured and predicted phases of these elements, in the same method. Most of those were relaxed by a learned potential and then loosely by DFT, which in a few left the potential's cell as it was.", "In our tests the cohesive energies of 22 transition metals missed by 0.4 eV per atom on average, and a compound carries its elements' errors in proportion.", "The formation energy is relative to fcc Ag, bcc Ba and O₂ molecules.", "Our list of phases has no other structure of this formula, so none was compared.", "In our tests on oxides and fluorides of Cu or Ag that is beyond divalent, the gap in r²SCAN was typically 45 to 65% narrower than HSE06's, which may itself be too wide."], "values": {"formation_energy_eV_per_atom": -1.074, "energy_above_hull_meV_per_atom": 0, "cohesive_energy_eV_per_atom": 3.81, "band_gap_eV": 1.31, "gap_is_direct": false, "least_direct_gap_eV": 1.38, "density_g_per_cm3": 6.55, "volume_Å3_per_atom": 15.1, "magnetic_order": "none", "dimensions_of_bonding": 3, "is_polar": false, "nearest_neighbours_Å": {"Ag–O": 2.0, "Ba–O": 2.72}, "neighbours": {"Ag": "4 O at 2.00 Å [AgO₄ square]", "Ba": "8 O (4 at 2.72 and 4 at 2.79 Å)", "O": "2 Ag at 2.00 Å (118° apart) and 2 Ba at 2.72 and 2.79 Å"}, "shortest_distances_of_other_pairs_Å": {"Ag–Ag": 3.2, "Ag–Ba": 3.81}, "lowest_mixture_of_other_formulas": [{"formula": "AgO", "space_group": "P2_1/c", "share_of_atoms": 0.571, "formation_energy_eV_per_atom": -0.156, "structure_is_from": "the Materials Project"}, {"formula": "BaO2", "space_group": "I4/mmm", "share_of_atoms": 0.429, "formation_energy_eV_per_atom": -2.087, "structure_is_from": "the Materials Project"}], "energy_above_that_mixture_meV_per_atom": -90}, "structure": {"origin_choice": 2, "cell": {"a": 6.41, "c": 10.29}, "sites": [["Ag", "8c", 0, 0, 0], ["Ba", "4b", 0, 0.25, 0.625], ["O", "16f", 0.1413, 0.0159, 0.8267]], "relaxed_in": "r²SCAN", "before_relaxation": {"source": "a calculated one from the Open Quantum Materials Database", "space_group": "I4_1/a", "origin_choice": 2, "cell": {"a": 6.433, "c": 10.4}, "sites": [["Ag", "8c", 0, 0, 0], ["Ba", "4b", 0, 0.25, 0.625], ["O", "16f", 0.1427, 0.02, 0.8263]]}}, "notes_on_the_results": {"notes": ["Through its 4 O, Ag shares edges with 2 Ba, and corners with 4 Ag (Ag–O–Ag 118°) and 4 Ba. Through its 8 O, Ba shares edges with 4 Ag and 4 Ba, and corners with 8 Ag.", "The relaxed crystal is itself among the listed phases, one built by analogy with a form of BaAu₂O₄.", "No moments survive from a start with parallel spins.", "The band gap is indirect, from a point near k = (0.42, 0.34, 0) to a point near k = (0, 0, 0.53). The least direct gap lies at Γ. Here k is in the reciprocal axes of the conventional cell."]}, "run_times": {"relaxation_and_ground_state": ["The learned potential PET-MAD, first guess at the structure, which DFT may not use (14 atoms): 10 s on 4 vCPUs (Intel Xeon).", "r²SCAN single point, 2 runs (14 atoms): 16 s (4×4×4 k-mesh, spin-polarised) and 19 s (200 k-points) on 4 vCPUs (AMD EPYC).", "r²SCAN relaxation (14 atoms, 4×4×4 k-mesh, 5 steps): 14 s on 4 vCPUs (AMD EPYC).", "r²SCAN single point with band energies, 3 runs (14 atoms, 4×4×4 k-mesh): from 20 s (bands at 53 k-points) to 23 s (bands at 64 k-points) on 4 vCPUs (AMD EPYC), summing to 63 s.", "Together these used 8.1 vCPU-minutes."]}}